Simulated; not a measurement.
{"step": "CH2OH* → CHOH* + H*", "face": "Rh(100)", "about": "Part of a network of reactions for the thermal atomic layer deposition of Rh on itself. The slab was cut from the crystal at rev-vdW-DF2's lattice (a = 3.811 Å), and is 7.6 Å thick, with its lowest 60% of atoms held. In rev-vdW-DF2 its surface energy is 14% above that of the lowest face that was tried, (111). In rev-vdW-DF2's tests of this slab with Cl, CO and an adatom, a finer k-mesh than the energies' moved an energy of adsorption by up to 0.01 eV (0.6%), a wider cell (where the site was the same) by 0.007 eV (0.4%), and more held layers by 0.02 eV (1.1%), where the percentages are of those energies' mean size.", "method": "Plane-wave PAW DFT in our DFT code. rev-vdW-DF2 made the structures and vibrations, from starts that learned potentials proposed, and r²SCAN+rVV10, optB88-vdW and RPBE are single points on those structures. optB88-vdW is close kin to rev-vdW-DF2, so their agreement shows little, and RPBE has no dispersion, so it binds large fragments too weakly. A star marks what is adsorbed. Each fragment is alone in its cell on a clean face, where a film that grows is crowded and rough. Energies are electronic, with no zero-point energy unless they say so. The slab is Rh80, with its lowest 48 atoms held, in a cell of 1.16 nm² by 25 Å, with a dipole correction. Its k-mesh is 2×2 shifted for structures and 3×3 for energies, which are extrapolated from a Gaussian smearing of 0.2 eV. Each energy had a search for lower electronic states. rev-vdW-DF2's also tested for a magnet, and the other methods have spin only where it found one. Wavenumbers are with the slab held still, so by the reduced mass the stretch of a bond to one of its atoms is too low, by up to about half where that atom is much the lighter. Reactants and products are each at their lowest found, and apart, from runs that aren't among those timed here. Atoms count as bonded within 1.22 times the sum of their covalent radii plus 0.1 Å, and hollows of different stacking aren't told apart.", "search": "The learned potential PET-MAD began 18 scans and 40 guesses with the bonds half made, and refined the lowest, which it also tried at 24 other places. Another learned potential climbed from 32 copies of the lowest tops. DFT tried 2 of the lowest paths, and a lower one may exist. Moves between sites and conformers are taken to be faster than the step. One calculator jumped between all these structures, which is the likely cause of any warning on its trajectory's energy.", "known_errors": ["Against 15 barriers of small molecules on Ru, Rh, Ir and NiAl, derived from measurements (three are those of functionals that match molecular beams, one of them RPBE), the mean absolute error was 0.41 eV (46% of the mean size) in rev-vdW-DF2, 0.50 (55%) in r²SCAN+rVV10, 0.35 (39%) in optB88-vdW and 0.16 (18%) in RPBE. On average rev-vdW-DF2 put the 7 from the gas 0.56 eV (77%) too low, the 5 splittings on the surface 0.29 eV (31%) too low and the 3 recombinations 0.28 eV (22%) too high. In rev-vdW-DF2, 29 differences between them of over 0.2 eV (0.87 on average) were 58% off, and 86% had the right sign. So rev-vdW-DF2 missed our pass mark (0.2 eV and 25%, with differences under 50% off and 85% right in sign). RPBE met it. Trends between faces are barely tested. No measured case had a halogen, a precursor or a large ligand, or was on Mo or a silicide.", "A random 162 steps were searched again on PET-MAD alone, about three times as hard and from another seed. In rev-vdW-DF2 its top was over 0.1 eV lower (about 14% of a typical barrier) in 24, and that much higher in 11. Only 10 of the lower ones were converged saddles that lead to the products, and those were at most 0.5 eV lower.", "As a test of the program alone, VASP made r²SCAN+rVV10 single points on the same structures for 1099 steps of smaller fragments without spin. Its barriers differed from our DFT code's by a mean 0.004 eV (0.6% of their mean size), and by at most 0.03."], "outcome": "The top is a saddle that was converged on DFT's forces, with a negative curvature along its mode. DFT relaxations from its two sides gave the structures before and after it. Those could stop at 0.05 eV/Å, so either may be a shelf and no true minimum.", "top_above_the_reactants_eV": {"rev-vdW-DF2": 0.25, "r²SCAN+rVV10": 0.23, "optB88-vdW": 0.33, "RPBE": 0.25, "range": "0.10 eV, 38% of their mean size (0.10 eV without RPBE)"}, "reaction_energy_eV": {"rev-vdW-DF2": -0.39, "r²SCAN+rVV10": -0.44, "optB88-vdW": -0.32, "RPBE": -0.35, "range": "0.12 eV, 32% of their mean size (0.12 eV without RPBE)", "signs": "agree"}, "rates": {"about": "By transition-state theory, at kT/h over the highest in free energy of the top and the two sides, with no tunnelling, diffusion or count of equivalent paths. Where two fragments meet, a constant is per site, and is to be multiplied by both coverages. The adsorbate's atoms vibrate harmonically on a rigid slab, with imaginary modes and those under 50 cm⁻¹ raised to that, which understates the entropy of what is loosely bound.", "°C": [200, 300, 400], "forward": {"rev-vdW-DF2_zero_point_change_to_the_top_eV": -0.16, "rev-vdW-DF2_prefactor_over_the_top_at_300_°C_per_s": "8.4e+12", "log10_rate_constant_per_s": {"rev-vdW-DF2": [11.9, 12.1, 12.3], "r²SCAN+rVV10": [12.0, 12.2, 12.4], "optB88-vdW": [11.0, 11.4, 11.7], "RPBE": [11.9, 12.1, 12.3], "range": [1.0, 0.8, 0.7], "range_without_RPBE": [1.0, 0.8, 0.7]}}, "backward": {"rev-vdW-DF2_zero_point_change_to_the_top_eV": 0.0, "rev-vdW-DF2_prefactor_over_the_top_at_300_°C_per_s": "8.2e+12", "log10_rate_constant_per_s": {"rev-vdW-DF2": [6.1, 7.3, 8.2], "r²SCAN+rVV10": [5.7, 7.0, 7.9], "optB88-vdW": [6.0, 7.2, 8.1], "RPBE": [6.4, 7.6, 8.4], "range": [0.7, 0.6, 0.5], "range_without_RPBE": [0.4, 0.3, 0.3]}}}, "in_rev-vdW-DF2": {"apart": {"CH2OH*": "C to 1 Rh; O to 1 Rh", "CHOH*": "C to 2 Rh", "H*": "H to 2 Rh"}, "along_the_path": {"before": {"eV_against_the_top_on_the_structures_mesh": -0.05, "parting_C1–H3_Å": 1.21, "bonded": "C to 2 Rh; H to 1 Rh"}, "top": {"eV_against_the_top_on_the_structures_mesh": 0.0, "parting_C1–H3_Å": 1.47, "bonded": "C to 2 Rh; H to 1 Rh"}, "after": {"eV_against_the_top_on_the_structures_mesh": -0.59, "parting_C1–H3_Å": 3.07, "bonded": "C to 2 Rh; H to 2 Rh"}}, "at_the_top": {"bonds_to_the_slab_Å": {"C1–Rh(s)": [2.07, 2.17], "H3–Rh(s)": [1.64]}, "own_bonds_Å": {"C1–H2": 1.1, "C1–O4": 1.37, "O4–H5": 0.99}, "bader_charge_e": -0.08, "bader_charges_e": {"C1": 0.37, "H2": 0.07, "H3": -0.01, "O4": -1.04, "H5": 0.53}, "work_function_eV": {"clean": 5.37, "with_it": 5.32}, "d_band_centre_of_the_bonded_atoms_when_clean_eV": -1.69, "largest_move_of_a_slab_atom_Å": 0.14, "wavenumbers_cm-1": "618i 80 125 246 264 430 535 571 975 1081 1165 1333 1817 2939 3296", "structure_Å": "C1 0.00 0.00 1.74; H2 -0.28 -0.90 2.31; H3 1.39 -0.45 1.69; O4 -0.07 1.06 2.61; H5 0.15 1.88 2.11; Rh(s) 1.45 0.06 0.13; Rh(s) -1.23 0.06 0.07"}}, "run_times": ["a search for a fragment's poses with the learned potential PET-MAD (85 atoms): 235 s on 16 vCPUs (AMD EPYC).", "a search for a step's saddles with the learned potential PET-MAD (85 atoms): 760 s on 16 vCPUs (AMD EPYC).", "rev-vdW-DF2 search for a saddle and its ends in our DFT code, with the learned potential PET-MAD choosing the steps (85 atoms): 796 s on 16 vCPUs (AMD EPYC).", "rev-vdW-DF2 relaxation of a slab in our DFT code (80 atoms): 67 s on 16 vCPUs (Intel Xeon).", "rev-vdW-DF2 single point on a slab in our DFT code, with a search for lower electronic states, 3 runs (80 to 85 atoms): 36 to 509 s each on 16 vCPUs (AMD EPYC).", "r²SCAN+rVV10 single point on a slab in our DFT code, with a search for lower electronic states, 2 runs (80 to 85 atoms): 157 to 857 s each on 16 vCPUs (AMD EPYC, Intel Xeon).", "optB88-vdW single point on a slab in our DFT code, with a search for lower electronic states, 2 runs (80 to 85 atoms): 113 to 129 s each on 16 vCPUs (AMD EPYC, Intel Xeon).", "RPBE single point on a slab in our DFT code, with a search for lower electronic states, 2 runs (80 to 85 atoms): 108 to 153 s each on 16 vCPUs (Intel Xeon).", "searches for saddles and their ends with a learned potential, and not DFT (85 atoms): 6 s on one shared H100.", "rev-vdW-DF2 force constants of an adsorbate by finite differences in our DFT code (85 atoms): 673 s on 16 vCPUs (AMD EPYC)."]}